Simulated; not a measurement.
{"formula": "HfTe4Br6", "space_group": "P-1", "property": "orbital make-up of the electronic states", "method": {"name": "r²SCAN+rVV10, with Löwdin's projections of the states", "program": "our DFT code", "known_error": "In our tests on 61 crystals, our DFT code and VASP agreed within 0.05 eV on a centre and 1 point on a share nine times in ten, but another choice of orbitals often changes a share by 10 to 60% of itself, and typically moves a centre by 0.1 eV, or by 0.3 for an early metal's d and 0.7 for a metal's p."}, "notes": ["Our DFT code projects the states on free atoms' orbitals, made orthogonal by Löwdin's method, and our own script averages over energy, so counts and shares are approximate.", "A shell's centre is the mean energy of the middle 80% of its filled states, over all its element's atoms, and its marks are the means around their 10% and 90% points. Its count includes its share of the bonds, so a formally empty shell has one too.", "Energies are from the valence-band top, and states are counted down to −17 eV. A shell may have gaps between its marks, so its centre is a mean and needn't be a level. Weight in a distant band can pull a mark far out, and the centre too.", "The shares of the highest filled and the lowest empty state are means over any states that are degenerate with them. Those within 0.3 eV can differ, since a flatter band nearby can outweigh that state.", "The rest of the states lies in shells that aren't named, such as most elements' outer s, or in no orbital, as between the atoms. Most metals' empty p shells aren't projected on, so their neighbours' counts and shares take in part of that weight.", "These states are calculated without spin–orbit coupling, which would split Br 4p, Hf 5d and Te 5p.", "The remaining notes are on the crystal's structure and ground state.", "The crystal's structure is within 0.1 Å of space group C2/m."], "caution": "The crystal's structure or ground state is in some doubt; see the notes after the results.", "values": {"filled_shells": {"Hf 5d": {"electrons_per_atom": 2.5, "centre_eV": null, "lower_mark_eV": null, "upper_mark_eV": -1.8}, "Te 5s": {"electrons_per_atom": 1.9, "centre_eV": -10.71, "lower_mark_eV": -13.3, "upper_mark_eV": -6.0}, "Te 5p": {"electrons_per_atom": 3.7, "centre_eV": -2.48, "lower_mark_eV": null, "upper_mark_eV": -0.4}, "Br 4p": {"electrons_per_atom": 5.4, "centre_eV": -1.93, "lower_mark_eV": -3.5, "upper_mark_eV": -0.7}}, "shares_within_0.3_eV_of_the_valence_band_top_percent": {"Te 5p": 56, "Br 4p": 41, "Hf 5d": 1, "the rest": 2}, "shares_within_0.3_eV_of_the_conduction_band_bottom_percent": {"Te 5p": 91, "Br 4p": 7, "the rest": 1}, "shares_of_the_highest_filled_state_percent": {"Br 4p": 53, "Te 5p": 45, "the rest": 1}, "shares_of_the_lowest_empty_state_percent": {"Te 5p": 91, "Br 4p": 5, "Hf 5d": 1, "the rest": 3}}, "structure": {"cell": {"a": 6.984, "b": 7.72, "c": 7.685, "alpha": 81.87, "beta": 75.6, "gamma": 75.59}, "sites": [["Hf", "1a", 0, 0, 0], ["Te", "2i", 0.2976, 0.426, 0.4233], ["Te", "2i", 0.4998, 0.3074, 0.6909], ["Br", "2i", 0.21, 0.0365, 0.668], ["Br", "2i", 0.2138, 0.6705, 0.0326], ["Br", "2i", 0.2478, 0.1234, 0.123]], "relaxed_in": "r²SCAN+rVV10", "starting_structure": "a calculated one from the Alexandria database"}, "ground_state": {"method": "r²SCAN+rVV10", "program": "our DFT code", "energy_above_hull_meV_per_atom": 10, "magnetic_order": "none"}, "notes_on_the_results": {"notes": ["Part of Hf 5d lies far down, among the s bands, which pull its lower mark down to −12.3 eV, and can pull its centre too, which comes out at −3.53 eV, so neither is given as a value.", "Part of Te 5p lies far down, among the s bands, which pull its lower mark down to −6.4 eV, so that isn't given as a value.", "The remaining notes are on the crystal's structure and ground state.", "In our tests on crystals of molecules, so narrow a gap in r²SCAN+rVV10 was typically 25 to 40% narrower than HSE06's."]}, "run_times": {"this_property": ["Our DFT code, r²SCAN+rVV10 single point with density of states (11 atoms, 80 k-points, 576-point k-mesh for the density of states): 73 s on 16 vCPUs (Intel Xeon)."]}}